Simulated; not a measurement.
{"material": "amorphous SiO₂/largely crystalline HfO₂ with an oxide layer of 75% Ta and 25% Cs", "family": "dipole layers between amorphous silica and largely crystalline hafnia", "design": {"dopant": "Ta", "codopant": "Cs", "share": 25}, "added_cations_1e14_per_cm2": {"Cs": 1.81, "Ta": 5.44}, "method": "Learned potentials made this structure. NEP89 quenched the two films, and PET-MAD relaxed them, and then, with every mass set to 25 u, melted the middle of the stack at 5000 K, held it at 3200 K for 4.5 ps, cooled it to 1400 K in 9 ps and then to 100 K, and relaxed it. r²SCAN at 500 eV (PAW, Γ point, dipole correction) then relaxed it for up to 12 steps, towards 0.12 eV/Å. Atoms tagged 0 stayed where the potentials put them, and those tagged 2 moved as one body. The undoped stacks' and crystalline oxides' values were calculated beforehand in the DFT code, with the same PAW files. A threshold shift is the vacuum step of a blank, which is the same stack with a layer of HfO₂, less this stack's.", "check_against_measurements": "This method missed its check: for six elements, differences between mean shifts were 0.32 V off, where 0.25 was allowed and predicting no change gives 0.44. That supports a large change's direction, and not its size. The other quantities are unchecked. No measured shift was compared for Cs.", "limits": "There is no silicon channel, gate metal or fixed charge, and the layer was put at the interface by hand. The potentials have no explicit long-range electrostatics. PET-MAD's energies favour large dipoles more than r²SCAN's do, so it probably exaggerates differences between layers. The slab's free faces can set its gap. The melt's height is fixed by an assumed volume for each oxide, which the added thickness mostly repeats.", "note": "This is one small glass. Its step scatters from glass to glass by 0.6 to 1.2 V, depending on the layer, so only the mean of many is a prediction. A state's shares are as the DFT code divides it among the atoms, and another division would give other shares.", "zero_of_the_shifts": "The blank only adds HfO₂ to HfO₂, which should shift nothing, yet its vacuum step lies 0.26 ± 0.05 V from that of the stack with no layer, for an unknown cause. So the zero of these shifts is unsure by about that much, and those from the blank were mostly more negative than the measured ones.", "threshold_shift_of_all_cells_V": {"mean": -0.837, "standard_error": 0.093, "cells": 128, "mean_from_the_stack_with_no_layer": -0.572}, "r2SCAN": {"vacuum_step_hafnia_less_silica_eV": 0.985, "slab_gap_eV": 2.388, "highest_filled_state_shares": {"O": 0.94, "Si": 0.0, "Hf": 0.06, "Ta": 0.0, "Cs": 0.0}, "lowest_empty_state_shares": {"O": 0.54, "Si": 0.43, "Hf": 0.0, "Ta": 0.02, "Cs": 0.01}, "threshold_shift_V": -2.81, "largest_force_left_eV_per_angstrom": 0.075, "dopants": {"Cs": {"effective_coordination_number": 8.09, "oxygen_bond_angstrom": 3.168, "share_of_its_oxygens_on_Si": 0.6, "share_of_its_oxygens_on_Hf": 0.3}, "Ta": {"effective_coordination_number": 4.98, "oxygen_bond_angstrom": 1.954, "share_of_its_oxygens_on_Si": 0.25, "share_of_its_oxygens_on_Hf": 0.61}}, "Si_O_Si_bridges": 43, "oxygens_on_one_Si": 9, "O_O_bonds": 0}, "structure_from_the_learned_potentials": {"cell_angstrom": [10.5, 10.5, 30.0], "elements": "O Si O O O O O O Si Si O O O Si O O O Si O O Si O O O Si Si O Si Si Si Si O O O O O O Si Si O Si O Si O O O O O Si Si O O O Si O O O Si O O Si O Si O O Si Si O O O O O Hf O O O Hf O O O O O O O O O Hf O Hf O O O O O O O Hf O O O O O Hf O Hf O O O Hf O Hf Hf Hf O O O Hf O Hf Hf O O O Hf Hf O Hf O Hf O O Hf O O O Hf O Hf Hf Hf O Hf O O O O O O O O Ta O Cs O Ta Cs Ta O Ta O O Ta O O Ta O O O", "tags": "110000110001111101010001101100011000100010010101110001001001010101101000212111222211222212122122111221111212222212121111211221222122111112122111111111111111111111111111", "positions_angstrom": [[2.419, 4.453, 10.963], [0.896, 0.937, 9.366], [7.84, 9.416, 5.765], [8.157, 5.403, 7.554], [1.144, 0.239, 6.011], [3.814, 4.537, 5.752], [7.029, 8.762, 10.359], [7.173, 0.802, 9.547], [5.002, 1.686, 6.287], [2.759, 5.348, 6.715], [5.724, 2.92, 5.541], [5.282, 0.955, 12.811], [4.904, 10.409, 10.363], [6.079, 0.999, 14.288], [8.776, 4.183, 12.696], [6.684, 8.218, 12.995], [7.448, 3.324, 9.062], [8.897, 5.473, 11.636], [1.737, 1.59, 8.134], [5.079, 0.714, 15.524], [8.158, 5.497, 5.926], [0.932, 2.723, 5.813], [3.029, 6.828, 6.133], [9.208, 4.914, 10.071], [10.493, 7.758, 13.34], [9.995, 9.21, 8.817], [10.15, 8.542, 10.264], [2.22, 2.935, 10.905], [6.322, 9.556, 6.331], [4.019, 7.942, 6.749], [8.679, 4.283, 8.604], [4.942, 5.4, 10.131], [10.012, 6.477, 12.358], [1.177, 5.092, 6.613], [6.14, 9.698, 7.949], [0.122, 8.522, 5.768], [0.893, 8.835, 12.464], [4.744, 5.787, 8.611], [5.435, 4.437, 5.996], [9.903, 0.354, 8.866], [6.557, 7.653, 11.509], [5.652, 0.36, 5.67], [0.051, 3.935, 6.391], [7.505, 6.328, 11.43], [9.838, 3.474, 7.786], [5.457, 2.446, 10.485], [8.956, 8.503, 7.804], [1.566, 10.282, 10.319], [1.182, 8.762, 10.895], [6.356, 2.172, 9.149], [4.578, 7.365, 8.185], [5.369, 8.294, 5.917], [9.338, 4.465, 5.437], [7.624, 8.771, 14.168], [8.583, 6.984, 5.526], [2.973, 9.179, 6.658], [0.854, 2.261, 10.388], [1.333, 9.26, 6.615], [5.412, 1.902, 7.832], [3.2, 1.807, 11.433], [9.041, 8.372, 6.183], [7.226, 10.342, 14.262], [1.845, 1.586, 6.514], [9.16, 8.662, 13.637], [5.596, 4.886, 7.558], [4.756, 1.237, 11.327], [6.267, 9.935, 9.541], [3.397, 1.702, 6.104], [2.23, 7.563, 10.647], [3.217, 5.222, 8.297], [0.969, 8.95, 8.172], [6.674, 5.241, 5.297], [6.442, 7.836, 24.277], [9.417, 0.853, 19.121], [10.399, 6.098, 24.65], [9.31, 6.089, 21.063], [8.628, 8.072, 17.144], [9.286, 2.733, 21.009], [2.341, 9.594, 24.697], [5.146, 9.585, 24.646], [2.659, 4.338, 22.873], [10.44, 4.349, 22.687], [3.89, 9.501, 21.052], [6.32, 9.621, 20.9], [2.341, 6.088, 24.691], [7.915, 0.839, 22.886], [6.441, 0.837, 24.273], [7.587, 9.59, 24.703], [0.237, 4.408, 20.482], [10.446, 0.841, 22.69], [6.901, 2.402, 14.238], [10.391, 2.601, 24.641], [2.665, 0.839, 22.882], [8.048, 10.028, 17.495], [5.196, 7.831, 22.688], [7.918, 7.844, 22.892], [1.407, 7.933, 16.57], [10.146, 6.568, 16.809], [3.564, 5.898, 12.994], [5.188, 4.335, 22.68], [2.335, 2.593, 24.692], [6.827, 1.279, 19.762], [7.788, 9.823, 19.596], [9.243, 7.956, 19.16], [4.884, 0.642, 20.412], [10.448, 7.855, 22.697], [10.166, 4.133, 15.431], [7.912, 4.345, 22.88], [3.779, 6.088, 23.164], [7.582, 2.59, 24.692], [9.03, 6.094, 23.176], [1.191, 4.342, 24.27], [5.213, 7.89, 20.523], [5.194, 0.832, 22.685], [1.379, 7.704, 18.673], [5.144, 6.081, 24.642], [8.128, 2.692, 19.338], [6.855, 7.974, 19.111], [0.278, 7.936, 20.47], [7.837, 6.185, 19.629], [5.14, 2.589, 24.639], [3.416, 2.344, 16.895], [7.47, 7.966, 15.518], [1.197, 7.844, 24.28], [1.192, 0.842, 24.275], [3.872, 6.08, 21.055], [3.781, 9.589, 23.169], [7.587, 6.086, 24.701], [9.025, 2.594, 23.167], [3.248, 1.127, 19.035], [10.397, 9.602, 24.661], [3.776, 2.589, 23.162], [6.762, 4.167, 19.498], [6.342, 6.175, 20.903], [1.349, 6.091, 20.521], [9.641, 0.826, 16.954], [9.369, 1.635, 15.046], [6.437, 4.338, 24.268], [0.244, 0.806, 20.648], [9.034, 9.594, 23.181], [2.666, 7.841, 22.885], [5.029, 4.456, 20.563], [1.228, 9.675, 20.504], [2.575, 6.312, 16.982], [4.967, 7.558, 11.318], [9.214, 9.672, 21.08], [0.89, 1.711, 17.558], [1.24, 4.419, 18.512], [4.16, 7.283, 18.884], [0.872, 7.475, 14.635], [9.257, 4.86, 16.981], [10.307, 9.306, 16.658], [8.986, 0.736, 11.995], [3.672, 4.347, 18.989], [2.247, 2.724, 18.375], [4.902, 5.118, 15.724], [8.655, 3.335, 14.503], [7.776, 4.504, 15.667], [3.973, 0.437, 17.156], [1.308, 2.56, 20.28], [8.734, 2.75, 17.414], [2.675, 6.173, 18.875], [5.199, 10.302, 18.364], [9.291, 4.611, 19.018], [3.551, 6.27, 11.299], [7.829, 6.1, 17.549], [4.364, 2.574, 21.042], [2.785, 9.575, 16.689]]}, "structure_after_r2SCAN": {"cell_angstrom": [10.5, 10.5, 30.0], "elements": "O Si O O O O O O Si Si O O O Si O O O Si O O Si O O O Si Si O Si Si Si Si O O O O O O Si Si O Si O Si O O O O O Si Si O O O Si O O O Si O O Si O Si O O Si Si O O O O O Hf O O O Hf O O O O O O O O O Hf O Hf O O O O O O O Hf O O O O O Hf O Hf O O O Hf O Hf Hf Hf O O O Hf O Hf Hf O O O Hf Hf O Hf O Hf O O Hf O O O Hf O Hf Hf Hf O Hf O O O O O O O O Ta O Cs O Ta Cs Ta O Ta O O Ta O O Ta O O O", "tags": "110000110001111101010001101100011000100010010101110001001001010101101000212111222211222212122122111221111212222212121111211221222122111112122111111111111111111111111111", "positions_angstrom": [[2.255, 4.587, 10.947], [0.85, 0.984, 9.369], [7.84, 9.416, 5.765], [8.157, 5.403, 7.554], [1.144, 0.239, 6.011], [3.814, 4.537, 5.752], [7.002, 8.839, 10.316], [7.161, 0.842, 9.541], [5.002, 1.686, 6.287], [2.759, 5.348, 6.715], [5.724, 2.92, 5.541], [4.977, 1.14, 12.748], [4.848, 10.505, 10.288], [5.782, 1.258, 14.208], [8.596, 4.312, 12.575], [6.338, 8.37, 12.853], [7.448, 3.324, 9.062], [8.753, 5.6, 11.562], [1.737, 1.59, 8.134], [4.736, 1.041, 15.409], [8.158, 5.497, 5.926], [0.932, 2.723, 5.813], [3.029, 6.828, 6.133], [9.154, 5.004, 10.027], [10.176, 7.938, 13.278], [9.995, 9.21, 8.817], [10.104, 8.538, 10.244], [2.071, 3.073, 10.805], [6.322, 9.556, 6.331], [4.019, 7.942, 6.749], [8.679, 4.283, 8.604], [4.877, 5.372, 10.13], [9.815, 6.639, 12.281], [1.177, 5.092, 6.613], [6.14, 9.698, 7.949], [0.122, 8.522, 5.768], [0.618, 9.047, 12.469], [4.744, 5.787, 8.611], [5.435, 4.437, 5.996], [9.903, 0.354, 8.866], [6.407, 7.741, 11.398], [5.652, 0.36, 5.67], [0.051, 3.935, 6.391], [7.355, 6.426, 11.336], [9.838, 3.474, 7.786], [5.428, 2.526, 10.438], [8.956, 8.503, 7.804], [1.498, 10.346, 10.342], [1.07, 8.854, 10.96], [6.343, 2.199, 9.148], [4.578, 7.365, 8.185], [5.369, 8.294, 5.917], [9.338, 4.465, 5.437], [7.253, 8.993, 14.01], [8.583, 6.984, 5.526], [2.973, 9.179, 6.658], [0.72, 2.367, 10.3], [1.333, 9.26, 6.615], [5.412, 1.902, 7.832], [3.087, 1.933, 11.158], [9.041, 8.372, 6.183], [6.918, 10.581, 14.075], [1.845, 1.586, 6.514], [8.798, 8.796, 13.496], [5.596, 4.886, 7.558], [4.632, 1.349, 11.223], [6.23, 10.004, 9.53], [3.397, 1.702, 6.104], [2.119, 7.662, 10.764], [3.217, 5.222, 8.297], [0.969, 8.95, 8.172], [6.674, 5.241, 5.297], [5.832, 8.308, 24.015], [8.829, 1.312, 18.868], [9.789, 6.569, 24.388], [8.717, 6.518, 20.805], [8.156, 8.487, 16.969], [8.698, 3.187, 20.729], [1.73, 10.065, 24.436], [4.535, 10.057, 24.385], [2.049, 4.81, 22.612], [9.83, 4.821, 22.425], [3.322, 9.969, 20.791], [5.771, 10.096, 20.682], [1.731, 6.56, 24.429], [7.305, 1.311, 22.624], [5.831, 1.308, 24.012], [6.977, 10.062, 24.441], [-0.34, 4.831, 20.257], [9.836, 1.312, 22.428], [6.586, 2.662, 14.156], [9.781, 3.073, 24.379], [2.055, 1.31, 22.62], [7.538, 10.429, 17.237], [4.586, 8.302, 22.426], [7.308, 8.315, 22.63], [0.988, 8.347, 16.448], [9.681, 6.989, 16.627], [3.64, 6.028, 12.932], [4.578, 4.807, 22.419], [1.725, 3.064, 24.43], [6.248, 1.749, 19.497], [7.197, 10.292, 19.343], [8.701, 8.378, 18.942], [4.332, 1.117, 20.203], [9.838, 8.326, 22.436], [9.815, 4.451, 15.338], [7.302, 4.816, 22.618], [3.169, 6.559, 22.902], [6.972, 3.062, 24.43], [8.42, 6.565, 22.914], [0.581, 4.814, 24.008], [4.662, 8.384, 20.276], [4.584, 1.304, 22.424], [0.851, 8.154, 18.498], [4.534, 6.553, 24.38], [7.565, 3.121, 19.02], [6.313, 8.419, 18.889], [-0.297, 8.4, 20.27], [7.256, 6.608, 19.401], [4.53, 3.06, 24.377], [2.885, 2.751, 16.657], [6.989, 8.252, 15.365], [0.587, 8.315, 24.018], [0.582, 1.314, 24.013], [3.261, 6.521, 20.747], [3.171, 10.061, 22.907], [6.977, 6.558, 24.439], [8.415, 3.065, 22.905], [2.755, 1.589, 18.795], [9.787, 10.073, 24.399], [3.166, 3.061, 22.9], [6.193, 4.613, 19.234], [5.745, 6.628, 20.653], [0.754, 6.53, 20.32], [9.175, 1.178, 16.751], [9.09, 1.925, 14.836], [5.827, 4.809, 24.007], [-0.343, 1.272, 20.406], [8.424, 10.065, 22.919], [2.056, 8.313, 22.623], [4.479, 4.899, 20.315], [0.639, 10.146, 20.255], [2.095, 6.732, 16.845], [4.849, 7.643, 11.022], [8.628, 10.138, 20.816], [0.368, 2.109, 17.391], [0.668, 4.846, 18.286], [3.601, 7.798, 18.654], [0.548, 7.673, 14.557], [8.815, 5.314, 16.777], [9.83, 9.699, 16.425], [9.012, 0.932, 12.09], [3.127, 4.795, 18.742], [1.722, 3.177, 18.146], [4.609, 5.618, 15.833], [8.326, 3.637, 14.42], [7.445, 5.012, 15.355], [3.494, 0.855, 16.971], [0.764, 3.004, 20.051], [8.136, 3.134, 17.063], [2.156, 6.63, 18.767], [4.683, 10.682, 18.194], [8.724, 4.998, 18.768], [3.472, 6.329, 11.244], [7.336, 6.521, 17.334], [3.782, 3.047, 20.792], [2.32, 9.998, 16.466]]}, "run_times": ["melt and quench of 2 cells with the learned potential PET-MAD, 64 runs (168 atoms): 2,110 to 6,771 s each on 4 vCPUs (AMD EPYC, Intel Xeon).", "r²SCAN relaxation, 128 runs (168 atoms): 144 to 1,174 s each on 16 vCPUs (AMD EPYC, Intel Xeon).", "HSE06 single point, 4 runs (168 atoms): 467 to 1,101 s each on 16 vCPUs (AMD EPYC)."]}